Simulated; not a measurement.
{"formula": "Rb3TaTe2S2", "space_group": "Fmm2", "property": "relaxed structure and formation energy", "method": {"name": "r²SCAN+rVV10", "program": "dft"}, "notes": ["A learned potential took the relaxation's first steps, and DFT finished it. No distortion of lower symmetry was looked for, except any that an order of spins or orbitals brings, so the crystal may be unstable against one.", "The values with spin–orbit coupling rest on a further run, with no atom moved. All the others leave it out.", "The hull is built from a list of measured and predicted phases of these elements, in the same method. Most of those were relaxed by a learned potential and then loosely by DFT, which in a few left the potential's cell as it was.", "In our tests the cohesive energies of 22 transition metals missed by 0.4 eV per atom on average, and a compound carries its elements' errors in proportion.", "A label such as Rb1 counts that element's sites, in the structure's order.", "The formation energy is relative to bcc Rb, bcc Ta, trigonal Te and orthorhombic S₈.", "Our list of phases has no other structure of this formula, so none was compared.", "The gap in r²SCAN+rVV10 is typically 20 to 30% too narrow, by our tests."], "values": {"formation_energy_eV_per_atom": -1.212, "energy_above_hull_meV_per_atom": 26, "cohesive_energy_eV_per_atom": 3.96, "band_gap_eV": 2.06, "gap_is_direct": true, "least_direct_gap_eV": 2.06, "density_g_per_cm3": 4.18, "volume_Å3_per_atom": 37.56, "magnetic_order": "none", "formation_energy_with_spin_orbit_eV_per_atom": -1.21, "band_gap_with_spin_orbit_eV": 1.98, "least_direct_gap_with_spin_orbit_eV": 1.98, "dimensions_of_bonding": 3, "is_polar": true, "nearest_neighbours_Å": {"Ta–S": 2.25, "Ta–Te": 2.66, "Rb–S": 3.3}, "neighbours": {"Rb1": "4 S (2 at 3.36 and 2 at 4.04 Å, the nearest two 66° apart), 4 Te (2 at 3.81 and 2 at 4.19 Å) and 1 Ta at 4.13 Å [RbS₄Te₄ triangular dodecahedron]", "Rb2": "2 S at 3.30 Å (159° apart) and 4 Te (2 at 3.64 and 2 at 3.65 Å)", "Ta": "2 S at 2.25 Å (109° apart) and 2 Te at 2.66 Å [TaS₂Te₂ tetrahedron]", "Te": "1 Ta at 2.66 Å and 6 Rb at 3.64 to 4.19 Å", "S": "1 Ta at 2.25 Å and 4 Rb (2 at 3.30, 1 at 3.36 and 1 at 4.04 Å)"}, "lowest_mixture_of_other_formulas": [{"formula": "Rb3TaS4", "space_group": "Pnma", "share_of_atoms": 0.5, "formation_energy_eV_per_atom": -1.5, "structure_is_from": "the Materials Project"}, {"formula": "Rb3TaTe4", "space_group": "Pnma", "share_of_atoms": 0.5, "formation_energy_eV_per_atom": -0.977, "structure_is_by_analogy": true}], "energy_above_that_mixture_meV_per_atom": 26}, "structure": {"cell": {"a": 11.121, "b": 12.401, "c": 8.716}, "sites": [["Rb", "4a", 0, 0, 0], ["Rb", "8b", 0.25, 0.25, 0.108], ["Ta", "4a", 0, 0, 0.5262], ["Te", "8c", 0, 0.1777, 0.3562], ["S", "8d", 0.1641, 0, 0.6764]], "relaxed_in": "r²SCAN+rVV10", "before_relaxation": {"source": "a calculated one from the Open Quantum Materials Database", "space_group": "Fmm2", "cell": {"a": 11.405, "b": 12.725, "c": 8.846}, "sites": [["Rb", "4a", 0, 0, 0], ["Rb", "8b", 0.25, 0.25, 0.1159], ["Ta", "4a", 0, 0, 0.5302], ["Te", "8c", 0, 0.1746, 0.3623], ["S", "8d", 0.1613, 0, 0.6784]]}}, "notes_on_the_results": {"notes": ["The relaxed crystal is itself among the listed phases, one from OQMD.", "No moments survive from a start with parallel spins.", "The band gap is direct, at the zone-boundary point k = (0, 0, 1). Here k is in the reciprocal axes of the conventional cell."], "on_the_method": {"known_error": "On compounds with a large volume per atom in our tests, it missed measured formation enthalpies by 0.06 eV per atom and volumes by 1.7% on average. Its competing phases and elements may have used any of our builds. Put on one zero, their energies agreed within 0.13 meV per atom in nine of ten, but about one magnetic run in fifty ended in another state."}}, "run_times": {"relaxation_and_ground_state": ["The learned potential PET-MAD, first guess at the structure, which DFT may not use (8 atoms): 15 s on 4 vCPUs (AMD EPYC).", "r²SCAN+rVV10 single point, 2 runs (8 atoms): 11 s (3×3×3 k-mesh) and 23 s (32 k-points, spin-polarised) on 4 vCPUs (Intel Xeon).", "r²SCAN+rVV10 relaxation (8 atoms, 32 k-points, 7 steps): 38 s on 4 vCPUs (Intel Xeon).", "r²SCAN+rVV10 relaxation (8 atoms, 144 k-points, 2 steps): 19 s on 16 vCPUs (Intel Xeon).", "r²SCAN+rVV10 single point with band energies, 2 runs (8 atoms, 32 k-points): 13 s (bands at 4 k-points) and 26 s (bands at 50 k-points) on 4 vCPUs (Intel Xeon).", "r²SCAN+rVV10+SOC single point with band energies (8 atoms, 3×3×3 k-mesh, bands at 9 k-points): 20 s on 16 vCPUs (Intel Xeon).", "Together these used 19 vCPU-minutes."]}}